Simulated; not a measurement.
{"formula": "V2P5O16", "space_group": "P2/c", "property": "magnetic ground state among collinear orders", "method": {"name": "r²SCAN", "program": "dft", "known_error": "On oxides and halides that come out as metals without a U in our tests, it told rightly whether a magnet has a net moment or is an antiferromagnet in 25 of 44, and gave moments to 32 of 38 that have no magnetic order. Its competing phases and elements may have used any of our builds. Put on one zero, their energies agreed within 0.13 meV per atom in nine of ten, but about one magnetic run in fifty ended in another state."}, "notes": ["The moments are spins alone, and a site's is that within a sphere whose radius is about 0.4 of its atom's shortest bond.", "The polarisation is averaged over about 0.1 eV.", "Without a U, r²SCAN can turn an insulating oxide or halide with moments into a metal.", "r²SCAN can give a metal moments that are too large, or that the real one lacks, and can choose the wrong order."], "caution": "Some of these results are doubtful; see the notes after them.", "values": {"magnetic_order": "ferromagnetic", "kind_of_order_is_decided_in_this_method": false, "net_moment_μB_per_formula_unit": 3.0, "magnetisation_T": 0.11, "site_moments_μB": {"V": 1.18}, "spin_polarisation_at_fermi_level_percent": 100, "whole_band_gap_of_the_insulating_spin_eV": 3.96, "list_of_orders": [{"order": "parallel spins", "energy_meV_per_magnetic_atom": 0}, {"order": "spins opposed in none of the V–V pairs at 4.94 Å, all at 6.09 Å and none at 6.39 Å", "energy_meV_per_magnetic_atom": 0.1}, {"order": "spins opposed in none of the V–V pairs at 4.94 Å, none at 6.09 Å and all at 6.39 Å", "energy_meV_per_magnetic_atom": 0.4}, {"order": "spins opposed in none of the V–V pairs at 4.94 Å, all at 6.09 Å and all at 6.39 Å", "energy_meV_per_magnetic_atom": 0.5}, {"order": "spins opposed in all of the V–V pairs at 4.94 Å, all at 6.09 Å and none at 6.39 Å", "energy_meV_per_magnetic_atom": 2.8}]}, "structure": {"cell": {"a": 5.036, "b": 6.719, "c": 18.824, "beta": 90}, "sites": [["V", "4g", 0.2463, 0.1798, 0.4063], ["P", "2e", 0, 0.2661, 0.25], ["P", "4g", 0.2473, 0.1252, 0.5765], ["P", "4g", 0.2604, 0.4617, 0.1304], ["O", "4g", 0.0352, 0.044, 0.9263], ["O", "4g", 0.0638, 0.3615, 0.0831], ["O", "4g", 0.1519, 0.1509, 0.304], ["O", "4g", 0.2007, 0.415, 0.212], ["O", "4g", 0.2234, 0.3069, 0.6319], ["O", "4g", 0.3378, 0.2106, 0.5064], ["O", "4g", 0.4386, 0.0171, 0.1113], ["O", "4g", 0.4517, 0.4168, 0.383]], "relaxed_in": "r²SCAN", "starting_structure": "a calculated one from the Materials Project"}, "ground_state": {"method": "r²SCAN", "program": "dft", "energy_above_hull_meV_per_atom": 0}, "notes_on_the_results": {"notes": ["By their coarse meshes of k-points, the list's energies can be several meV off.", "The magnetic order is undecided, since the lowest states are too close to rank with confidence. One of them has a net moment of 1.5 μB per formula unit, and the values are for another.", "This is the lowest state found from 19 collinear starts. The list's distances and energies, per V, are from rougher runs with fewer k-points, on the structure relaxed from parallel spins. The list leaves out further states, from +1.6 up.", "The ground state's Fermi level lies about 0.6 eV above a gap of about 1.8 eV, with 6 electrons between them for every 46 atoms, and about 0.2 eV below a gap of about 0.3 eV, with 2 holes between them for every 46 atoms. It is a half-metal, with its gap in the minority spin."]}}